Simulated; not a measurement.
{"formula": "MgFe2Rh4Al", "space_group": "P4/mmm", "property": "plasma frequency and Fermi velocity", "method": {"name": "r²SCAN", "program": "The DFT code and BoltzTraP2 26.3.1", "known_error": "In our tests on 28 metals, its plasma frequencies missed the measured ones by 13% in the median and were mostly too high, most of all in the magnets Fe and FeSn, at 1.7 and 2.6 times the measured."}, "notes": ["BoltzTraP2 interpolated the bands from 432 irreducible k-points. The sums over the Fermi surface are at 300 K, without spin–orbit coupling. The plasma frequency is Drude's, unscreened. All electrons are taken to have one mean free path λ, which isn't calculated. Correlations that make electrons heavier are left out.", "These are the figures of the magnetic order that is given, and can change much with that order.", "The remaining notes are on the crystal's structure and ground state.", "r²SCAN can give a metal moments that are too large, or that the real one lacks, and can choose the wrong order."], "structure": {"cell": {"a": 4.245, "c": 6.023}, "sites": [["Mg", "1a", 0, 0, 0], ["Fe", "1b", 0, 0, 0.5], ["Fe", "1c", 0.5, 0.5, 0], ["Rh", "4i", 0, 0.5, 0.256], ["Al", "1d", 0.5, 0.5, 0.5]], "relaxed_in": "r²SCAN", "starting_structure": "a calculated one from the Open Quantum Materials Database"}, "values": {"plasma_frequency_eV": 4.02, "rms_fermi_velocity_1e5_m_per_s": 9.11, "resistivity_times_mean_free_path_1e-16_ohm_m2": 29.8, "lowest_plasma_frequency_eV": 4.0, "highest_plasma_frequency_eV": 4.02, "resistivity_times_mean_free_path_along_best_axis_1e-16_ohm_m2": 29.5, "resistivity_times_mean_free_path_along_worst_axis_1e-16_ohm_m2": 30.4, "spin_polarisation_of_current_percent": 98}, "ground_state": {"method": "r²SCAN", "program": "dft", "energy_above_hull_meV_per_atom": 0, "magnetic_order": "ferromagnetic"}, "notes_on_the_results": {"notes": ["The plasma frequency is 4.02 eV in the ab plane and 4.00 along c, with a root mean square of 4.02.", "The resistivity times λ is 29.5 × 10⁻¹⁶ Ω m² in the ab plane and 30.4 along c, with a harmonic mean of 29.8.", "The mean plasma frequency is 4.00 eV for the majority spin and 0.40 eV for the minority spin, which add in squares. In these sums the two spins have 0.09 and 0.02 states per eV and atom, with root-mean-square velocities of 9.82 and 2.36 × 10⁵ m/s. With one relaxation time, the current's spin polarisation is 98%, in favour of the majority spin."]}, "run_times": {"this_property": ["r²SCAN single point with band energies, 5 runs (8 atoms, 768 k-points, spin-polarised): from 14 s (bands at 75 k-points) to 19 s (bands at 432 k-points) on 16 vCPUs (AMD EPYC), summing to 82 s.", "BoltzTraP2, band interpolation and Boltzmann transport, 3 runs (8 atoms, 13 bands): from 16 s (189 irreducible k-points) to 24 s (432 irreducible k-points) on 4 vCPUs, summing to 60 s.", "Together these used 26 vCPU-minutes."]}}